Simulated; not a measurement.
{"formula": "Y4AlSe2", "space_group": "Cmcm", "property": "electric field gradients and quadrupole couplings", "method": {"name": "r²SCAN+rVV10", "program": "dft", "known_error": "In our tests on 74 crystals, 83 quadrupole couplings of various elements lay typically 10% from the measured ones, and within 25% four times in five, though small ones can be far off."}, "notes": ["The gradients are for atoms at rest. Vzz is the tensor's principal value of largest size. A coupling is the size of eQVzz/h, for the isotope's tabulated quadrupole moment Q (Stone, IAEA, INDC(NDS)-0833, 2021). A site's number counts its element's sites in the structure's order."], "caution": "Some of these results are doubtful; see the notes after them.", "values": {"sites": {"Y1": {"Vzz_1e21_V_per_m2": 1.82, "asymmetry": 0.44}, "Y2": {"Vzz_1e21_V_per_m2": -2.57, "asymmetry": 0.24}, "Y3": {"Vzz_1e21_V_per_m2": -3.33, "asymmetry": 0.01}, "Al": {"Vzz_1e21_V_per_m2": -0.84, "asymmetry": 0.56, "Vzz_axis": "along b", "isotope": "27Al", "quadrupole_coupling_size_MHz": 2.98, "highest_NQR_line_MHz": 0.846}, "Se": {"Vzz_1e21_V_per_m2": -2.3, "asymmetry": 0.24}}}, "structure": {"cell": {"a": 3.993, "b": 13.345, "c": 13.751}, "sites": [["Y", "4a", 0, 0, 0], ["Y", "4c", 0, 0.4367, 0.25], ["Y", "8f", 0, 0.2745, 0.6251], ["Al", "4c", 0, 0.1043, 0.25], ["Se", "8f", 0, 0.3622, 0.0592]], "relaxed_in": "r²SCAN+rVV10", "starting_structure": "a calculated one from the Alexandria database"}, "ground_state": {"method": "r²SCAN+rVV10", "program": "dft", "energy_above_hull_meV_per_atom": 34, "magnetic_order": "none"}, "notes_on_the_results": {"notes": ["By Löwdin's projections, Al's p orbital along the axis of Vzz holds 0.94 electrons, and the two across it 0.88 each on average. These counts move charge from anions to cations, so they compare only between sites with like neighbours, and to about 0.03 electron. In our tests an imbalance of under 0.2 electron followed the gradient poorly.", "At Y1, Y2, Y3 and Se, a coarser mesh of k-points may change the gradient by up to a quarter, or by 0.04 × 10²¹ V/m² where it is small."]}, "run_times": {"this_property": ["r²SCAN+rVV10 single point with electric field gradients, 2 runs (14 atoms): 15 s (240 k-points) and 25 s (576 k-points) on 16 vCPUs.", "r²SCAN+rVV10 single point (14 atoms, 240 k-points): 19 s on 16 vCPUs (AMD EPYC).", "Together these used 16 vCPU-minutes."]}}